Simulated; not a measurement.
{"formula": "Ce2O(AsO4)2", "space_group": "Cmce", "property": "refractive index and optical absorption", "method": {"name": "r²SCAN by independent particles, moved to HSE06's gap, without excitons, local fields, phonons or spin–orbit coupling", "program": "dft", "known_error": "In our tests on 54 crystals with direct gaps over 1.2 eV, it missed the refractive index measured below the gap by 3% on average, while Abbe numbers were about a quarter too high, and absorption near the edge was often only half the measured."}, "notes": ["Local fields, which are strong in a molecule or a molecular ion, would lower the index most along its bonds, and can halve the birefringence. r²SCAN misplaces the f levels of Ce, so the transitions from or to them are unreliable.", "The onsets share the error of HSE06's gap. In our three tests on gaps that end in an empty f level, HSE06 without spin–orbit coupling lay 0 to 1.1 eV above the measured optical gap.", "The remaining notes are on the crystal's structure and ground state.", "The gap in r²SCAN is typically 20 to 30% too narrow, by our tests."], "caution": "Some of these results are doubtful; see the notes after them.", "values": {"refractive_index_at_long_wavelengths": 1.87, "electronic_permittivity": 3.49, "refractive_index_at_589_nm": 1.93, "refractive_index_at_589_nm_by_polarisation": {"along a": 1.84, "along b": 2.03, "along c": 1.92}, "birefringence_at_long_wavelengths": 0.175, "birefringence_at_589_nm": 0.195, "abbe_number": 17, "onset_of_direct_absorption_at_1_per_μm_eV": 3.89, "onset_above_band_gap_eV": 0.08, "onset_of_direct_absorption_at_10_per_μm_eV": 3.99, "direct_absorption_at_589_nm_per_μm": 0, "efficiency_of_an_ideal_solar_cell_0.5_μm_thick_by_direct_absorption_percent": 0.1}, "structure": {"cell": {"a": 7.223, "b": 9.342, "c": 12.988}, "sites": [["Ce", "8f", 0, 0.2025, 0.0653], ["As", "8f", 0, 0.1025, 0.3551], ["O", "4a", 0, 0, 0], ["O", "8f", 0, 0.0732, 0.6199], ["O", "8f", 0, 0.1284, 0.2284], ["O", "16g", 0.1768, 0.1871, 0.4166]], "relaxed_in": "r²SCAN", "starting_structure": "a guess, made by putting other elements into another crystal's structure, and relaxing or resizing it with learned potentials"}, "ground_state": {"method": "r²SCAN", "program": "dft", "energy_above_hull_meV_per_atom": 0, "magnetic_order": "none"}, "notes_on_the_results": {"notes": ["Every transition is moved up by 1.54 eV, which makes the least direct gap 3.81 eV, as in HSE06. That is also its band gap.", "The transition across r²SCAN's least direct gap, at Γ, is weak: its Kane energy 2|p|²/m is 0.02 eV, as a mean over polarisations (0.06 along a, 0.00 along b and 0.00 along c). That is summed over the 2 transitions within about 0.03 eV of the lowest. No transition at that point up to 3.0 eV higher has a mean Kane energy of 1 eV.", "The polarisations' onsets lie close together: their spread, from where one reaches 1 per μm to where all do, is 0.03 eV.", "Up to 11 eV, the mean ε₂, smoothed by 0.1 eV, has peaks of 3.5 at 4.3 eV, 3.3 at 5.0 eV and 4.5 at 9.5 eV.", "Spin–orbit coupling, which is left out, narrows the band gap by 0.09 eV, and may move the onsets by as much."]}, "run_times": {"this_property": ["HSE06 single point (26 atoms, 32 k-points): 3.8 min on 16 vCPUs (Intel Xeon).", "r²SCAN single point with independent-particle optics (26 atoms, 48 k-points, 24-point k-mesh for the optics, 245 bands, k·p interpolation between the k-points): 94 s on 4 vCPUs (AMD EPYC).", "r²SCAN single point with independent-particle optics (26 atoms, 48 k-points, 1 k-point for the optics, 88 empty bands): 25 s on 4 vCPUs (AMD EPYC).", "Together these used 68 vCPU-minutes."]}}